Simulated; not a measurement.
{"formula": "Mo3Al8", "space_group": "C2/m", "property": "orbital make-up of the electronic states", "method": {"name": "r²SCAN, with Löwdin's projections of the states", "program": "our DFT code", "known_error": "In our tests on 61 crystals, our DFT code and VASP agreed within 0.05 eV on a centre and 1 point on a share nine times in ten, but another choice of orbitals often changes a share by 10 to 60% of itself, and typically moves a centre by 0.1 eV, or by 0.3 for an early metal's d and 0.7 for a metal's p."}, "notes": ["Our DFT code projects the states on free atoms' orbitals, made orthogonal by Löwdin's method, and our own script averages over energy, so counts and shares are approximate.", "A shell's centre is the mean energy of the middle 80% of its filled states, over all its element's atoms, and its marks are the means around their 10% and 90% points. Its count includes its share of the bonds, so a formally empty shell has one too.", "Energies are from the Fermi level, and states are counted down to −17 eV. A shell may have gaps between its marks, so its centre is a mean and needn't be a level. Weight in a distant band can pull a mark far out, and the centre too.", "Densities of states are of both spins, and are converged to about 5%, except beside narrow peaks and in dips. Those at the Fermi level are averaged over about 0.1 eV, so beside a steep edge they take in its tail.", "The rest of the states lies in shells that aren't named, such as most elements' outer s, or in no orbital, as between the atoms. Most metals' empty p shells aren't projected on, so their neighbours' counts and shares take in part of that weight."], "caution": "The crystal's structure or ground state is in some doubt; see the notes after the results.", "values": {"filled_shells": {"Mo 4d": {"electrons_per_atom": 5.8, "centre_eV": -2.2, "lower_mark_eV": -5.1, "upper_mark_eV": -0.7}, "Al 3p": {"electrons_per_atom": 2.1, "centre_eV": -3.96, "lower_mark_eV": -8.1, "upper_mark_eV": -1.2}}, "states_at_the_fermi_level_per_eV_per_atom": 0.037, "mean_states_per_eV_per_atom_in_ranges_from_the_fermi_level": {"−1.5 to 0 eV": 0.56, "−0.3 to 0 eV": 0.24, "0 to 0.3 eV": 0.028, "0 to 1.5 eV": 0.33}, "shares_at_the_fermi_level_percent": {"Mo 4d": 51, "Al 3p": 33, "the rest": 16}, "states_at_the_fermi_level_per_eV_per_atom_of_its_element": {"Mo 4d": 0.068, "Al 3p": 0.017}}, "structure": {"cell": {"a": 9.175, "b": 3.632, "c": 10.026, "beta": 100.91}, "sites": [["Mo", "2a", 0, 0, 0], ["Mo", "4i", 0.0947, 0, 0.6595], ["Al", "4i", 0.1865, 0, 0.2777], ["Al", "4i", 0.2724, 0, 0.9098], ["Al", "4i", 0.3681, 0, 0.5417], ["Al", "4i", 0.4603, 0, 0.1795]], "relaxed_in": "r²SCAN", "starting_structure": "a calculated one from the Materials Project"}, "ground_state": {"method": "r²SCAN", "program": "our DFT code", "energy_above_hull_meV_per_atom": 0, "magnetic_order": "none"}, "notes_on_the_results": {"notes": ["Within 1.5 eV of the Fermi level the density of states, per eV and atom and averaged over about 0.1 eV, is highest (1.00) at −1.20 eV. It stays above half of that from −2.88 to −0.73 eV. Within 1.5 eV of the Fermi level it is lowest (0.024) at +0.10 eV.", "The remaining notes are on the crystal's structure and ground state.", "The ground state's bands, in r²SCAN, touch or overlap only slightly, and that functional can close a real gap."]}, "run_times": {"this_property": ["Our DFT code, r²SCAN single point with density of states (11 atoms, 484 k-points, 2,527-point k-mesh for the density of states): 16 s on 16 vCPUs (AMD EPYC)."]}}